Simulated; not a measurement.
{"formula": "Eu2SiO3Cl2", "space_group": "I4/m", "property": "a calculation that gave no result", "of": {"calculation": "magnetocrystalline anisotropy", "settings": {"functional": "r2SCAN", "self-consistent": true}}, "method": {"name": "magnetocrystalline anisotropy, for the crystal as relaxed in r²SCAN", "program": "dft"}, "notes": ["The remaining notes are on the crystal's structure and ground state.", "r²SCAN can make the volume of a compound of divalent Eu 5% too small.", "r²SCAN puts europium's filled 4f states too high, so the real gap may be much wider than r²SCAN's.", "r²SCAN can choose the wrong magnetic order, or give one to a crystal that really has none."], "structure": {"cell": {"a": 11.147, "c": 9.49}, "sites": [["Eu", "16i", 0.082, 0.2503, 0.2274], ["Si", "8h", 0.3171, 0.4042, 0], ["O", "8h", 0.3357, 0.5512, 0], ["O", "16i", 0.1282, 0.7542, 0.353], ["Cl", "4d", 0, 0.5, 0.25], ["Cl", "4e", 0, 0, 0.204], ["Cl", "8h", 0.1012, 0.7491, 0]], "relaxed_in": "r²SCAN", "starting_structure": "a measured one from the Crystallography Open Database"}, "ground_state": {"method": "r²SCAN", "program": "dft", "energy_above_hull_meV_per_atom": 0, "magnetic_order": "ferromagnetic"}, "notes_on_the_results": {"notes": ["The anisotropy is not settled, since the spins' response to spin–orbit coupling comes out unstable. An unstable response may be the method's fault, or the calculated collinear order may be no minimum."]}, "run_times": {"this_calculation": ["r²SCAN single point with force-theorem magnetic anisotropy, stopped by an error, 3 runs (32 atoms, 3×3×3 k-mesh, spin-polarised): 76 s to 2.0 min each on 16 vCPUs (AMD EPYC), summing to 4.8 min."]}}